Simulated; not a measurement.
{"formula": "K2Pd2PaS4", "space_group": "C2/m", "property": "relaxed structure and formation energy", "method": {"name": "r²SCAN", "program": "dft", "known_error": "On compounds of Pa to Cm in our tests, with or without rVV10, it missed over 50 measured formation enthalpies by 0.07 to 0.08 eV per atom and 147 volumes by 2.2% on average. Its competing phases and elements may have used any of our builds. Put on one zero, their energies agreed within 0.13 meV per atom in nine of ten, but about one magnetic run in fifty ended in another state."}, "notes": ["A learned potential took the relaxation's first steps, and DFT finished it. No distortion of lower symmetry was looked for, except any that an order of spins or orbitals brings, so the crystal may be unstable against one.", "The values with spin–orbit coupling rest on a further run, with no atom moved. All the others leave it out. With Pa to Cm we haven't tested the coupling's effect on the formation energy against measurement, and it can differ much between functionals and between programs.", "The hull is built from a list of measured and predicted phases of these elements, in the same method. Most of those were relaxed by a learned potential and then loosely by DFT, which in a few left the potential's cell as it was.", "In our tests the cohesive energies of 22 transition metals missed by 0.4 eV per atom on average, and a compound carries its elements' errors in proportion.", "In our tests the cohesive energies of Th to Cm missed by up to 1 eV per atom.", "The states at the Fermi level are averaged over about 0.1 eV.", "A label such as S1 counts that element's sites, in the structure's order.", "Our list of phases has no other structure of this formula, so none was compared.", "Few compounds of Pa have been made, so a missing competing phase is likelier than usual.", "Protactinium has no stable isotope, so this crystal is radioactive.", "DFT can miss strong correlation in the 5f bands of protactinium, so the real states at the Fermi level may be quite different."], "structure": {"cell": {"a": 14.429, "b": 3.989, "c": 7.623, "beta": 109.7}, "sites": [["K", "4i", 0.1351, 0, 0.5706], ["Pd", "4i", 0.3128, 0, 0.9835], ["Pa", "2a", 0, 0, 0], ["S", "4i", 0.1919, 0, 0.191], ["S", "4i", 0.4846, 0, 0.2325]], "relaxed_in": "r²SCAN", "before_relaxation": {"source": "a calculated one from the Alexandria database", "space_group": "C2/m", "cell": {"a": 14.513, "b": 4.011, "c": 7.645, "beta": 109.46}, "sites": [["K", "4i", 0.1361, 0, 0.5724], ["Pd", "4i", 0.3163, 0, 0.9904], ["Pa", "2a", 0, 0, 0], ["S", "4i", 0.1914, 0, 0.1881], ["S", "4i", 0.4856, 0, 0.2322]]}}, "values": {"formation_energy_eV_per_atom": -1.325, "energy_above_hull_meV_per_atom": 45, "cohesive_energy_eV_per_atom": 4.45, "band_gap_eV": 0.0, "states_at_fermi_level_per_eV_per_atom": 0.18, "unenhanced_sommerfeld_coefficient_mJ_per_K2_per_mol_of_atoms": 0.42, "density_g_per_cm3": 5.23, "volume_Å3_per_atom": 22.95, "magnetic_order": "none", "formation_energy_with_spin_orbit_eV_per_atom": -1.327, "band_gap_with_spin_orbit_eV": 0.0, "states_at_fermi_level_with_spin_orbit_per_eV_per_atom": 0.18, "dimensions_of_bonding": 3, "is_polar": false, "nearest_neighbours_Å": {"Pd–S": 2.39, "Pa–S": 2.66, "K–S": 3.23}, "neighbours": {"K": "7 S at 3.23 to 3.40 Å and 1 Pd at 3.32 Å", "Pd": "4 S (2 at 2.39, 1 at 2.57 and 1 at 2.72 Å), 2 Pd at 2.76 Å, 1 K at 3.32 Å and 2 Pa at 3.33 Å [PdS₄ tetrahedron, uneven bonds, angles 103 to 115°]", "Pa": "6 S (2 at 2.66 and 4 at 2.73 Å) and 4 Pd at 3.33 Å [PaS₆ octahedron, angles 86 to 94°]", "S1": "3 Pd (2 at 2.39 and 1 at 2.72 Å), 1 Pa at 2.66 Å and 3 K (2 at 3.23 and 1 at 3.26 Å)", "S2": "1 Pd at 2.57 Å, 2 Pa at 2.73 Å and 4 K (2 at 3.31 and 2 at 3.40 Å)"}, "shortest_distances_of_other_pairs_Å": {"K–K": 3.68, "Pa–Pa": 3.99}, "lowest_mixture_of_other_formulas": [{"formula": "K3PaS4", "space_group": "P2/c", "share_of_atoms": 0.444, "formation_energy_eV_per_atom": -1.758, "structure_is_by_analogy": true}, {"formula": "KPdPaS3", "space_group": "Cmcm", "share_of_atoms": 0.333, "formation_energy_eV_per_atom": -1.584, "structure_is_from": "Alexandria"}, {"formula": "Pd3S", "space_group": "Cmcm", "share_of_atoms": 0.222, "formation_energy_eV_per_atom": -0.27, "structure_is_from": "the Materials Project"}], "energy_above_that_mixture_meV_per_atom": 45}, "notes_on_the_results": {"notes": ["Through its 4 S, Pd shares edges with 2 Pd and 2 Pa, and corners with 2 Pd (Pd–S–Pd 113°) and 1 Pa. Through its 6 S, Pa shares edges with 4 Pd and 2 Pa, and corners with 2 Pd. That count leaves out K.", "The formation energy is relative to bcc K, fcc Pd (ferromagnetic in r²SCAN, unlike the real metal; the moments lower that metal by about 10 meV per Pd atom), tetragonal Pa and orthorhombic S₈.", "No lower state came from starting with parallel spins."]}, "run_times": {"relaxation_and_ground_state": ["The learned potential PET-MAD, first guess at the structure, which DFT may not use (9 atoms): 14 s on 4 vCPUs (Intel Xeon).", "r²SCAN single point, 2 runs (9 atoms): 16 s (160 k-points, light settings) and 19 s (48 k-points, spin-polarised) on 4 vCPUs (Intel Xeon).", "r²SCAN single point, 3 runs (9 atoms): from 9 s to 16 s (both of those: 160 k-points, spin-polarised, light settings) on 16 vCPUs (Intel Xeon), summing to 39 s.", "r²SCAN relaxation (9 atoms, 200 k-points, 7 steps): 16 s on 16 vCPUs (Intel Xeon).", "r²SCAN single point with band energies (9 atoms, 225 k-points, bands at 333 k-points): 22 s on 16 vCPUs (Intel Xeon).", "r²SCAN single point with density of states (9 atoms, 108 k-points, 864-point k-mesh for the density of states): 13 s on 16 vCPUs (Intel Xeon).", "r²SCAN+SOC single point with density of states (9 atoms, 108 k-points, 864-point k-mesh for the density of states): 29 s on 16 vCPUs (Intel Xeon).", "Together these used 35 vCPU-minutes."]}}